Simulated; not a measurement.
{"formula": "CaTe2O5", "space_group": "P2_1/c", "property": "point defect", "of": {"defect": "interstitial H"}, "method": {"name": "HSE06 supercell at one k-point, with the atoms held where r²SCAN left them after a search in PBEsol, and corrected for its size", "program": "VASP 6.6.1, with our DFT code for the band gap and the permittivities, and pydefect 0.10.1 for the correction", "known_error": "Hydrogen's levels were 0.09 eV from measured ones on average in eight semiconductors, though in wide gaps it came out deep where a shallow state is also seen."}, "notes": ["Charges from +1 to −1 were calculated, in a supercell of 64 atoms whose images lie 11.1 Å apart. There, at one mean-value k-point, away from Γ, VASP relaxed ten defect structures with PBEsol, and then, with r²SCAN, the best at each charge that the defect held. A relaxation stops, often at its first step in the second functional, once it is predicted to gain under 4 meV more in the first or 8 meV in the second, and that gain is counted. One that runs out of steps may have up to 50 meV left. The size correction (after Kumagai and Oba) uses a static permittivity of 8.5 to 19.4 by axis.", "VASP then ran HSE06 on three of the defect's structures and on the perfect cell, with the atoms held. Those are the states that were stable in r²SCAN or might become so, and the hybrid hasn't tested any other charge. The valence-band top is the perfect cell's highest level, moved by r²SCAN's step from its k-point to the true top, and the gap of 4.7 eV is HSE06's by our DFT code. These values leave out spin–orbit coupling, which hardly changes the ground state's gap.", "Only its likeliest places were calculated, so a lower one may have been missed. Only the nearest neighbours are listed, so longer bonds may be left out.", "The remaining notes are on the crystal's structure and ground state.", "The gap in r²SCAN is typically 20 to 30% too narrow, by our tests."], "caution": "Some of these results are doubtful; see the notes after them.", "values": {"host_band_gap_eV": 4.72, "stable_charges": [1, -1], "transition_levels": [{"charges": "+1/-1", "above_valence_band_eV": 3.41, "below_conduction_band_eV": 1.3}]}, "structure": {"cell": {"a": 9.469, "b": 5.735, "c": 11.093, "beta": 114.76}, "sites": [["Ca", "4e", 0.0221, 0.2012, 0.1396], ["Te", "4e", 0.2612, 0.6809, 0.2215], ["Te", "4e", 0.3492, 0.143, 0.4901], ["O", "4e", 0.1171, 0.6428, 0.5866], ["O", "4e", 0.1391, 0.511, 0.2855], ["O", "4e", 0.2043, 0.522, 0.8453], ["O", "4e", 0.2253, 0.0883, 0.5977], ["O", "4e", 0.4779, 0.6066, 0.0909]], "relaxed_in": "r²SCAN", "starting_structure": "a measured one from the Crystallography Open Database"}, "ground_state": {"method": "r²SCAN", "program": "our DFT code", "energy_above_hull_meV_per_atom": 0, "magnetic_order": "none"}, "notes_on_the_results": {"notes": ["As the Fermi level rises through the gap, the defect's charge goes from +1 to −1. (+1/−1) lies 3.41 eV above the valence-band top and 1.30 eV below the conduction-band bottom. It takes more than one electron at once (negative U), and there the charge 0 lies 0.40 eV higher.", "Counting from the valence-band top, the study from r²SCAN's energies, in the same gap, has (+1/−1) at 3.29 eV.", "At a charge of +1, it has 1 O at 1.02 Å. At a charge of −1, it has 1 Te at 1.77 Å.", "HSE06 often makes so wide a gap too narrow, by a few tenths of an eV or, in the widest, by over 2 eV, so levels may lie further from one edge or both than is given, and one just inside the true gap may be missed."]}, "run_times": {"this_property": ["Our DFT code, r²SCAN single point (32 atoms, 16 k-points): 23 s on 4 vCPUs (Intel Xeon 6975P-C).", "Our DFT code, HSE06 single point with band energies (32 atoms, 12 k-points, bands at 1 k-point): 3.1 min on 16 vCPUs (AMD EPYC).", "Our DFT code, r²SCAN single point with band energies (32 atoms, 45 k-points, bands at 4 k-points): 37 s on 16 vCPUs (Intel Xeon).", "Our DFT code, r²SCAN DFPT Γ-point phonons, permittivity and Born charges with their ground state (32 atoms, 16 k-points, further k-points of its own for the field's response): 2.4 min on 16 vCPUs (Intel Xeon).", "pydefect, finite-size charge corrections, 12 runs: 2 to 3 s each on 4 vCPUs, summing to 31 s.", "Its runs, timed or not, include those on the perfect crystal, and the semilocal search for the defect's structures."]}}